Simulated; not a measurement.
{"subject": "Diffusion of one Mn adatom on Rh(111) under 1.5% of biaxial compression", "series": ["Adatoms on Rh(111) under 1.5% of biaxial compression, in which the adatom changes", "Mn adatoms on Rh(111), under strain, in which the biaxial strain changes"], "substrate": "The cell has Rh₆₄ and one adatom, in 10.53 × 10.53 Å at 60°, and is 22.1 Å high. It was cut from the fcc crystal (a = 3.780 Å in PBEsol), with close-packed rows along x, and its lowest 32 atoms are held. The clean slab was relaxed in each semilocal method, also from one random shake, which found nothing lower by over 0.02 eV. No other reconstruction was tried, whatever the real face does.", "method": {"PBEsol": "Plane-wave PAW in the DFT code, with a cutoff of 420 eV (the middle of a smooth one), 3 × 3 k-points centred on Γ, Gaussian smearing of 0.15 eV extrapolated to zero, and a dipole correction. Spin is collinear, with a free moment. Each site and saddle is converged to 0.03 eV/Å on DFT's own forces, and each saddle's DFT curvature along its path is negative or nearly zero, unless a doubt says otherwise. Forces had an SCF tolerance of 1e-6 eV an atom, which is looser than the default. Each energy had the default, and the program's search for lower electronic states. In a magnetic slab that search keeps the order of the slab's moments.", "r²SCAN+rVV10": "Converged in the same way at its own lattice constant (+0.2%), with a cutoff of 510 eV. Its points began at PBEsol's, and it had no search of its own for other sites or paths.", "RPBE": "Converged in the same way at its own lattice constant (+1.9%), with a cutoff of 420 eV. Its points began at PBEsol's, and it had no search of its own for other sites or paths.", "search": "The learned potential PET-OMat-S v1.0.0, corrected to this case's 10 PBEsol points, proposed the structures. From 6 unlike places it found 2 sites and traced 2 paths between sites, and 4 exchanges with one surface atom, of which DFT followed the lowest if it came within about 0.6 eV of the hops. Every energy here is DFT's, but which sites a saddle joins, and the stability of each point in other directions, rest on that corrected potential. An exchange that DFT didn't follow can still end far below the adatom's lowest site.", "left_out": "The energies have no zero-point or thermal part, and no spin–orbit coupling. The cell is neutral, and the surface has no defects but those named."}, "known_errors": ["No measurement on a strained, capped, alloyed or partly covered metal was compared. Against 87 measured barriers on flat faces, mostly of metals, r²SCAN+rVV10's median error is 26% (0.08 eV), more often too high than too low, which misses our mark of 20%. Between cases that share an adatom or a substrate and differ by over 0.1 eV, it has the right order in 169 of 186 pairs, with a mean error of 47% of the mean difference. The measurements have errors too, and those of different laboratories sometimes differ severalfold. On the 67 that all three have, the median errors are 25% in r²SCAN+rVV10, 26% in PBEsol and 19% in RPBE.", "Against 26 measured adsorption energies of metal atoms, nearly all on metals, r²SCAN+rVV10's median error is 26% (0.53 eV; always guessing the measured median gives 15%), and it binds too strongly in 21. That misses our mark of 10%.", "A harder search from other starts, begun on another potential, was made for 24 random cases of this sort. It changed none of 31 barriers by over 0.03 eV, and 2 more had a value in only one of the searches. Rearranged structures are only met by chance, and it met one over 0.1 eV below the usual search's lowest in 1 of those cases. In one its lowest site was 1.6 eV (20%) higher.", "In 15 random cases on flat metals, two more layers with a finer k-mesh and more vacuum changed barriers by a mean of 0.01 eV (2% of their mean size) and at most 0.03 eV, and adsorption energies by a mean of 0.04 eV (1% or less of their mean size) and at most 0.14 eV. In 1 case the larger cell gave no barrier. In one more the two cells' lowest sites were unlike structures, 2.8 eV apart.", "In 11 random cases on flat metals, a wider cell changed barriers by a mean of 0.01 eV (3% of their mean size) and at most 0.07 eV, and adsorption energies by a mean of 0.04 eV (1% of their mean size) and at most 0.11 eV. In one more the two cells' lowest sites were unlike structures, 1.1 eV apart."], "meanings": "An adsorption energy is from the clean slab and the free atom, and is negative where the atom binds. A barrier for hopping is the highest saddle on the lowest route that was found from the adatom's lowest site to a copy of it, less that site's energy. A structure counts as rearranged, and not as a site, if an atom of the slab has left its place, or if the adatom lies over 2 Å below where it would touch the slab from above (by covalent radii).", "doubts": ["Some of these results are doubtful; see the notes after them."], "energies_eV": {"barrier for hopping, in the easiest direction": {"PBEsol": 0.127, "r²SCAN+rVV10": 0.105, "RPBE": 0.104}, "adsorption energy": {"PBEsol": -3.938, "r²SCAN+rVV10": -3.687, "RPBE": -3.034}}, "agreement_between_methods": ["The barrier for hopping spans 0.023 eV among these 3 methods, or 21% of their mean size.", "The adsorption energy spans 0.904 eV among these 3 methods, or 25% of their mean size.", "They agree on the sign of each energy that more than one of them gives."], "rates_per_second": {"about": "At 25, 100, 250 and 400 °C, for crossing one copy of that saddle from the site that its barrier counts from, by transition-state theory with no tunnelling or recrossing. Every method takes PBEsol's prefactors, which treat the adatom alone, on a held slab, as a quantum harmonic oscillator. The prefactors haven't been checked against measurements, and an error of 0.1 eV in a barrier changes a rate 49-fold at 25 °C and 5.6-fold at 400 °C.", "hopping, in the easiest direction": {"prefactor": "2.1e12, 2.1e12, 2.1e12, 2.1e12 (from vibrations of 2.8, 2.8 and 6.2 THz at the site, and 3.7 and 6.3 THz across the saddle)", "note": "The barrier is under 3 kT from 250 °C in PBEsol, r²SCAN+rVV10 and RPBE. The motion is then no longer by separate hops, and the rate is only a scale.", "PBEsol": "1.5e10, 4.1e10, 1.3e11, 2.4e11", "r²SCAN+rVV10": "3.5e10, 8.0e10, 2.1e11, 3.4e11", "RPBE": "3.7e10, 8.3e10, 2.1e11, 3.5e11", "fastest_over_slowest": "2.4, 2, 1.7, 1.5"}}, "routes_in_PBEsol": {"barrier for hopping, in the easiest direction": "Routes of this height span the whole plane. On the corrected potential one of them has 2 moves, of 1.5 and 1.5 Å, and advances by (-1.3, 2.3) Å."}, "sites_and_saddles_in_PBEsol": {"lowest site": {"place": "an hcp hollow (above an atom of the second layer)", "nearest_neighbours_A": "3 Rh at 2.45", "height_over_the_clean_slab's_outermost_atom_A": 1.91, "most_displaced_atom_of_the_slab": "Rh, by 0.05 Å", "adatom's_Bader_charge_e": 0.65, "adatom's_Hirshfeld_moment_muB": 4.17, "cell's_moment_muB": 3.8, "change_in_the_work_function_eV": -0.75, "atoms_around_the_adatom_A": "Mn 0.00 0.00 0.00; Rh -1.36 0.78 -1.88; Rh 1.36 0.78 -1.88; Rh 0.00 -1.57 -1.88; Rh 0.00 3.04 -1.90; Rh -2.64 -1.52 -1.90; Rh 2.64 -1.52 -1.90; Rh 0.00 0.00 -4.07"}, "saddle of the hop": {"energy_over_the_lowest_site_eV": 0.127, "place": "a bridge", "nearest_neighbours_A": "2 Rh at 2.38", "height_over_the_clean_slab's_outermost_atom_A": 1.94, "most_displaced_atom_of_the_slab": "Rh, by 0.06 Å", "adatom's_Bader_charge_e": 0.64, "adatom's_Hirshfeld_moment_muB": 4.23, "cell's_moment_muB": 3.78, "change_in_the_work_function_eV": -0.78, "adatom's_rough_share_of_the_motion_along_the_path": 0.97, "atoms_around_the_adatom_A": "Mn 0.00 0.00 0.00; Rh 0.73 -1.17 -1.94; Rh -0.65 1.22 -1.94; Rh -1.92 -1.11 -1.88; Rh 2.01 1.16 -1.88; Rh -0.62 -3.41 -1.93; Rh -3.26 1.17 -1.93; Rh 3.35 -1.12 -1.94; Rh 0.70 3.46 -1.94; Rh 0.70 0.41 -4.11"}, "other site 1": {"energy_over_the_lowest_site_eV": 0.04, "place": "an fcc hollow (above no atom of the second layer)", "nearest_neighbours_A": "3 Rh at 2.46", "height_over_the_clean_slab's_outermost_atom_A": 1.94, "most_displaced_atom_of_the_slab": "Rh, by 0.05 Å", "adatom's_Bader_charge_e": 0.65, "adatom's_Hirshfeld_moment_muB": 4.2, "cell's_moment_muB": 3.7, "change_in_the_work_function_eV": -0.77, "atoms_around_the_adatom_A": "Mn 0.00 0.00 0.00; Rh 1.34 -0.78 -1.90; Rh -1.35 -0.78 -1.90; Rh 0.00 1.55 -1.90; Rh -2.64 1.52 -1.92; Rh 0.00 -3.04 -1.92; Rh 2.64 1.52 -1.92"}}, "clean_surface": {"work_function_eV": {"PBEsol": 5.33, "r²SCAN+rVV10": 5.27, "RPBE": 4.99}, "top_layer's_d_band_centre_from_the_Fermi_level_eV": {"PBEsol": {"Rh": -1.96}}, "largest_Hirshfeld_moment_of_an_atom_muB": {"PBEsol": 0.0, "r²SCAN+rVV10": 0.38, "RPBE": 0.0}}, "free_atom": {"moment_muB": {"PBEsol": 5.0, "r²SCAN+rVV10": 5.0, "RPBE": 5.0}}, "notes_on_the_results": {"doubts": ["The clean slab is magnetic in r²SCAN+rVV10 (up to 0.38 μB on an atom), but not in PBEsol and RPBE. That magnetism may be an error of the functional, which its values then carry."]}, "run_times": ["r²SCAN+rVV10 relaxation of a bulk metal in the DFT code (1 atoms): 9 s on 8 vCPUs (AMD EPYC).", "r²SCAN+rVV10 relaxation of a clean slab (64 atoms): 1,171 s on 16 vCPUs (AMD EPYC).", "PBEsol relaxation of a bulk metal in the DFT code (1 atoms): 8 s on 8 vCPUs (AMD EPYC).", "PBEsol relaxation of a clean slab, 2 runs (64 atoms): 50 to 258 s each on 16 vCPUs (AMD EPYC).", "search for sites and paths on the learned potential PET-OMat-S v1.0.0 (65 atoms): 121 s on 8 vCPUs (AMD EPYC).", "PBEsol single points that steer the search in the DFT code, 3 runs (65 atoms): 11 to 18 s each on one H100.", "search for sites and paths on the learned potential PET-OMat-S v1.0.0, corrected to the DFT points so far, 3 runs (65 atoms): 58 to 157 s each on 8 vCPUs (AMD EPYC, Intel Xeon).", "PBEsol points that settle a minimum, and its search for lower states, in the DFT code, 2 runs (65 atoms): 26 s each on one H100.", "PBEsol points that settle a saddle, and its search for lower states, in the DFT code (65 atoms): 28 s on one H100.", "PBEsol single point of a clean slab, with the search for lower states, in the DFT code (64 atoms): 338 s on 16 vCPUs (AMD EPYC).", "PBEsol states of a free atom in the DFT code (1 atoms): 10 s on 8 vCPUs (AMD EPYC).", "PBEsol single points for the adatom's vibrations in the DFT code, 2 runs (65 atoms): 24 to 34 s each on one H100.", "r²SCAN+rVV10 single point of a clean slab, with the search for lower states, in the DFT code (64 atoms): 672 s on 16 vCPUs (Intel Xeon 6975P-C).", "r²SCAN+rVV10 states of a free atom in the DFT code (1 atoms): 39 s on 8 vCPUs (AMD EPYC).", "r²SCAN+rVV10 points that settle a minimum, and its search for lower states, in the DFT code, 2 runs (65 atoms): 42 to 45 s each on one H100.", "r²SCAN+rVV10 points that settle a saddle, and its search for lower states, in the DFT code (65 atoms): 106 s on one H100.", "RPBE relaxation of a bulk metal in the DFT code (1 atoms): 8 s on 8 vCPUs (AMD EPYC).", "RPBE relaxation of a clean slab, 2 runs (64 atoms): 40 to 307 s each on 16 vCPUs (AMD EPYC, Intel Xeon).", "RPBE single point of a clean slab, with the search for lower states, in the DFT code (64 atoms): 496 s on 16 vCPUs (Intel Xeon).", "RPBE states of a free atom in the DFT code (1 atoms): 13 s on 8 vCPUs (AMD EPYC).", "RPBE points that settle a minimum, and its search for lower states, in the DFT code, 2 runs (65 atoms): 25 to 26 s each on one H100.", "RPBE points that settle a saddle, and its search for lower states, in the DFT code (65 atoms): 37 s on one H100."]}